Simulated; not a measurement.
{"step": "Al(N(CH3)2)3* → Al(N(CH3)2)2* + N(CH3)2*", "covered_by": "N(CH3)2*, 7 in the cell, or 4.3 a nm²", "face": "NiAl(110)", "about": "Part of a network of reactions for the thermal atomic layer deposition of NiAl on itself. The slab was cut from the crystal at rev-vdW-DF2's lattice (a = 2.881 Å), and is 6.2 Å thick, with its lowest 50% of atoms held and Al and Ni outermost. In rev-vdW-DF2 it had the lowest surface energy of 8 endings of 5 low-index faces that aren't polar, each in its smallest cell, at chemical potentials midway between those of the film's equilibria with its two neighbouring solids. In rev-vdW-DF2's tests of this slab with Cl, CO and an adatom, a finer k-mesh than the energies' moved an energy of adsorption by up to 0.02 eV (1.2%), a wider cell (where the site was the same) by 0.01 eV (1.1%), and more held layers by 0.04 eV (2.9%), where the percentages are of those energies' mean size.", "method": "Plane-wave PAW DFT in our DFT code. rev-vdW-DF2 made the structures and vibrations, from starts that learned potentials proposed, and r²SCAN+rVV10, optB88-vdW and RPBE are single points on those structures. optB88-vdW is close kin to rev-vdW-DF2, so their agreement shows little. RPBE has no dispersion, so it binds large fragments too weakly, to the slab and to each other. A star marks what is adsorbed. Energies are electronic, with no zero-point energy unless they say so. PET-MAD ran with D3 dispersion. The slab is Al56Ni56, with its lowest 56 atoms held, in a cell of 1.64 nm² by 25 Å, with a dipole correction. Its k-mesh is 2×2 shifted for structures and 3×3 for energies, which are extrapolated from a Gaussian smearing of 0.2 eV. Each energy had a search for lower electronic states. rev-vdW-DF2's also tested for a magnet, and the other methods have spin only where it found one. In a bond or a structure the slab's atoms are marked (s) and the layer's (l), and z is from the slab's highest atom under the layer alone. Atoms count as bonded within 1.22 times the sum of their covalent radii plus 0.1 Å, and hollows of different stacking aren't told apart. Wavenumbers are with the slab held still, so by the reduced mass the stretch of a bond to one of its atoms is too low, by up to about half where that atom is much the lighter. The layer is held still too, so the stretch of a heavy atom's bond to one of its light atoms can be several times too low. The layer's copies are spectators, and whatever the equation names is added to them. Every structure has that same count, which stay whole on the slab but are arranged anew, and its energy is taken against the layer alone, as its own search arranged it, which needn't be the lowest way. What is added can squeeze the spectators into the rest of a small cell, which can cost more than on a wide face at this coverage. Only a metal atom that is added, bare or in a complex, may bond to spectators, and not if one of its ligands is their like. Any other bond to one counts as another species, and so as another step. Whether such a layer would form, or last at a process's temperature, isn't tested here. Each reactant and product is at its lowest found, in a cell of its own with the whole layer. But Al(N(CH3)2)3* was sought by landing the free molecule, so a lower form may lie behind a barrier. A path may pass through such a form, and the values still count from the given one.", "the_layer_alone_in_rev-vdW-DF2": {"copies_by_their_bonds": {"N to 1 Al and 1 Ni": 4, "N to 1 Al": 2, "N to 2 Al": 1}}, "search": "The learned potential PET-MAD began 18 scans and 40 guesses with the bonds half made, tried tops in 112 further arrangements of the spectators, and refined the lowest. Another search began from a low pose of Al(N(CH3)2)3* that DFT had relaxed. DFT tried only the lowest few paths, and a lower one may exist. Moves between sites, of the spectators too, are taken to be faster than the step.", "known_errors": ["Against 15 barriers of small molecules on Ru, Rh, Ir and NiAl, derived from measurements (three are those of functionals that match molecular beams, one of them RPBE), the mean absolute error was 0.41 eV (46% of the mean size) in rev-vdW-DF2, 0.50 (55%) in r²SCAN+rVV10, 0.35 (39%) in optB88-vdW and 0.16 (18%) in RPBE. On average rev-vdW-DF2 put the 7 from the gas 0.56 eV (77%) too low, the 5 splittings on the surface 0.29 eV (31%) too low and the 3 recombinations 0.28 eV (22%) too high. In rev-vdW-DF2, 29 differences between them of over 0.2 eV (0.87 on average) were 58% off, and 86% had the right sign. So rev-vdW-DF2 missed our pass mark (0.2 eV and 25%, with differences under 50% off and 85% right in sign). RPBE met it. Trends between faces are barely tested. No measured case had a halogen, a precursor or a large ligand, or was on Mo or a silicide.", "In all 26 whole reactions that were checked against tabulated enthalpies (of metal halides, carbonyls and RuO₄), all four methods put the way from the gaseous precursor to the film too far uphill, by a mean 1.6 to 1.9 eV a molecule (47% to 57% of the mean size). Their spread doesn't show this error, and how it's shared among the steps is unknown.", "That check is of clean faces. Among spectators only two values were checked, water's binding among O on Ru and CO's barrier to burning among O on Rh (with 0.44 of a layer, against the measured 0.5), and the mean absolute error was 0.18 eV (20% of the mean size) in rev-vdW-DF2, 0.33 (37%) in r²SCAN+rVV10, 0.18 (21%) in optB88-vdW and 0.27 (30%) in RPBE. These are too few for a pass.", "A lower arrangement may exist. A fragment that is no step's reactant has seldom had such a start.", "Of 161 random states and tops on covered faces, a search twice as long from another seed found one lower by over 0.1 eV for 29 (18%), by 1.12 eV at most, and only a higher one for 25. It found one for 1 of the 2 that had none.", "In 14 random cases with no spin in the narrower cells, VASP's r²SCAN+rVV10 gave the saddles' heights over their two ends within 0.008 eV of this program's on average (1.0% of their mean size), and 0.04 eV at worst."], "outcome": "The top is a saddle that was converged on DFT's forces, with a negative curvature along its mode. DFT relaxations from its two sides gave the structures before and after it. Those could stop at 0.05 eV/Å, so either may be a shelf and no true minimum.", "top_above_the_reactants_eV": {"covered": {"rev-vdW-DF2": 2.39, "r²SCAN+rVV10": 2.2, "optB88-vdW": 2.38, "RPBE": 5.52, "range": "3.32 eV, 106% of their mean size (0.19 eV without RPBE)"}, "clean": {"rev-vdW-DF2": 0.69, "r²SCAN+rVV10": 0.75, "optB88-vdW": 0.71, "RPBE": 0.64}}, "top_above_the_free_molecule_eV": {"covered": {"rev-vdW-DF2": 1.75, "r²SCAN+rVV10": 1.49, "optB88-vdW": 1.49, "RPBE": 5.92, "range": "4.43 eV, 166% of their mean size (0.26 eV without RPBE)", "signs": "agree"}, "clean": {"rev-vdW-DF2": -1.88, "r²SCAN+rVV10": -2.01, "optB88-vdW": -1.98, "RPBE": -0.11}}, "rise_of_the_top_from_the_clean_face_eV": {"rev-vdW-DF2": 3.63, "r²SCAN+rVV10": 3.5, "optB88-vdW": 3.46, "RPBE": 6.03, "range": "2.57 eV, 62% of their mean size (0.17 eV without RPBE)", "signs": "agree"}, "rates": {"about": "By transition-state theory, at kT/h over the highest in free energy of the top and the two sides, with no tunnelling, diffusion or count of equivalent paths. Where two fragments meet, a constant is per site, and is to be multiplied by both coverages. The adsorbate's atoms vibrate harmonically on a rigid slab, with imaginary modes and those under 50 cm⁻¹ raised to that, which understates the entropy of what is loosely bound. They leave out the layer's own vibrations and the entropy of its arrangements. The products apart have no energy here, so no rise to them is counted.", "°C": [200, 300, 400], "forward": {"rev-vdW-DF2_zero_point_change_to_the_top_eV": 0.11, "rev-vdW-DF2_prefactor_over_the_top_at_300_°C_per_s": "2.8e+08", "log10_rate_constant_per_s": {"rev-vdW-DF2": [-18.0, -13.5, -10.4], "r²SCAN+rVV10": [-16.0, -11.9, -8.9], "optB88-vdW": [-18.0, -13.5, -10.3], "RPBE": [-51.4, -41.1, -33.8], "range": [35.4, 29.2, 24.9], "range_without_RPBE": [2.0, 1.6, 1.5]}}, "from_the_gas": {"about": "Of an ideal gas that is trapped at every collision, and then either leaves or takes this step, on 15 sites a nm². It assumes a free way to where the path begins, which may be a ready hole in the layer, so the real chance may be orders of magnitude lower.", "collisions_per_site_and_s_at_10_Pa": [6400.0, 5800.0, 5400.0], "log10_chance_per_collision_if_the_way_in_is_free": {"rev-vdW-DF2": [-28.9, -25.4, -22.9], "r²SCAN+rVV10": [-26.1, -23.1, -20.9], "optB88-vdW": [-26.1, -23.1, -20.9], "RPBE": [-73.3, -62.1, -54.1], "range": [47.2, 39.0, 33.2], "range_without_RPBE": [2.8, 2.3, 2.0]}}}, "in_rev-vdW-DF2": {"apart": {"Al(N(CH3)2)3*": "it lies clear of the slab"}, "along_the_path": {"before": {"eV_against_the_top_on_the_structures_mesh": -1.02, "parting_Al1–N24_Å": 1.96, "bonded": "Al to 2 Al and 1 Ni; N to 1 Al (×2)"}, "top": {"eV_against_the_top_on_the_structures_mesh": 0.0, "parting_Al1–N24_Å": 3.6, "bonded": "Al to 2 Al and 1 Ni; N to 1 Al (×2)"}, "after": {"eV_against_the_top_on_the_structures_mesh": -0.27, "parting_Al1–N24_Å": 3.94, "bonded": "Al to 2 Al and 1 Ni; N to 1 Al; N to 2 Al"}}, "at_the_top": {"bonds_to_the_slab_Å": {"Al1–Ni(s)": [2.31], "Al1–Al(s)": [2.88, 3.06], "N6–Al(s)": [2.07], "N24–Al(s)": [1.9]}, "own_bonds_Å": {"Al1–N6": 1.93, "C2–N6": 1.48, "N6–C7": 1.47, "Al1–N15": 1.83, "C11–N15": 1.45, "N15–C16": 1.44, "C20–N24": 1.45, "N24–C25": 1.45}, "bader_charge_e": -0.52, "bader_charges_e": {"Al1": 1.93, "C2": 0.29, "N6": -1.49, "C7": 0.28, "C11": 0.35, "N15": -1.39, "C16": 0.36, "C20": 0.34, "N24": -1.36, "C25": 0.32}, "work_function_eV": {"the_layer_alone": 3.62, "with_it": 3.52}, "wavenumbers_cm-1": "73 102 112 128 137 147 156 170 179 191 204 231 239 245 254 267 278 286 295 316 320 356 375 382 411 439 490 555 568 612 898 957 981 1031 1056 1062 1077 1079 1106 1110 1123 1127 1151 1156 1170 1197 1215 1249 1381 1385 1393 1401 1409 1411 1415 1422 1427 1434 1436 1443 1446 1452 1454 1463 1472 1486 2834 2843 2851 2856 2879 2886 2894 2898 2911 2960 2968 2971 2986 2988 3006 3028 3045 3083", "to_the_nearest_spectators_Å": ["H22–H(l) 1.74", "H26–H(l) 1.92", "H9–H(l) 1.92"], "structure_Å": "Al1 0.00 0.00 1.61; C2 -1.77 2.03 2.60; H3 -1.95 2.89 1.94; H4 -2.56 1.99 3.36; H5 -0.82 2.20 3.12; N6 -1.75 0.79 1.80; C7 -2.68 -0.21 2.35; H8 -2.48 -0.41 3.42; H9 -3.72 0.14 2.26; H10 -2.58 -1.16 1.80; C11 -0.16 0.01 4.57; H12 -1.07 0.60 4.43; H13 -0.44 -0.90 5.16; H14 0.52 0.60 5.22; N15 0.50 -0.36 3.33; C16 1.65 -1.16 3.67; H17 1.36 -2.10 4.19; H18 2.21 -1.43 2.76; H19 2.34 -0.62 4.35; C20 0.19 4.48 2.33; H21 -0.10 5.35 1.72; H22 0.84 4.82 3.15; H23 -0.72 4.10 2.83; N24 0.89 3.49 1.54; C25 1.73 2.69 2.39; H26 2.34 3.33 3.06; H27 2.40 2.08 1.77; H28 1.18 1.99 3.06; Al(s) -1.89 1.13 -0.24; Al(s) 0.49 -2.12 -0.54; Ni(s) 0.55 0.36 -0.61; Al(s) 0.48 2.93 -0.24; H(l) 1.15 6.53 3.04; H(l) 4.09 3.53 2.30; H(l) -5.56 -0.01 2.76"}}, "notes": ["Al(N(CH3)2)3* is bound differently on the clean face (Al to 2 Al and 1 Ni; N to 1 Al (×2)), so the two faces' values are of unlike states.", "In RPBE the reactant lies above the free molecule at this structure, so barriers and rates from that state mean little there."], "doubts": ["Some of these results are doubtful; see the notes after them."], "notes_on_the_results": {"doubts": ["On a rigid slab the saddle has no imaginary mode, so its lowest one is left out of the rates."]}, "run_times": ["a search for a fragment's layers with the learned potential PET-MAD (238 atoms): 9,416 s on 16 vCPUs (Intel Xeon).", "anneals by molecular dynamics, and relaxations with a learned potential, and not DFT (175 atoms): 94 s on one shared H100.", "relaxations with a learned potential, and not DFT (175 atoms): 2 s on one shared H100.", "rev-vdW-DF2 relaxation of a slab in our DFT code, 5 runs (175 atoms): 120 to 521 s each on 16 vCPUs (AMD EPYC, Intel Xeon).", "rev-vdW-DF2 single point on a slab in our DFT code, with a search for lower electronic states, 2 runs (175 atoms): 45 to 1,267 s each on 16 vCPUs (AMD EPYC, Intel Xeon).", "a search for a fragment's poses with the learned potential PET-MAD (140 atoms): 2,565 s on 16 vCPUs (AMD EPYC).", "a search for a step's saddles with the learned potential PET-MAD, 3 runs (140 to 203 atoms): 1,501 to 6,345 s each on 16 vCPUs (AMD EPYC, Intel Xeon).", "a search for a fragment's poses among spectators with the learned potential PET-MAD (203 atoms): 2,378 s on 16 vCPUs (Intel Xeon).", "rev-vdW-DF2 search for a saddle and its ends in our DFT code, with the learned potential PET-MAD choosing the steps, 2 runs (203 atoms): 1,300 to 3,456 s each on 16 vCPUs (AMD EPYC, Intel Xeon).", "r²SCAN+rVV10 single point on a slab in our DFT code, with a search for lower electronic states (175 atoms): 280 s on 16 vCPUs (AMD EPYC).", "optB88-vdW single point on a slab in our DFT code, with a search for lower electronic states (175 atoms): 96 s on 16 vCPUs (AMD EPYC).", "RPBE single point on a slab in our DFT code, with a search for lower electronic states (175 atoms): 70 s on 16 vCPUs (AMD EPYC).", "rev-vdW-DF2 single point on a slab in our DFT code, with a search for lower electronic states (203 atoms): 267 s on 32 vCPUs (AMD EPYC).", "r²SCAN+rVV10 single point on a slab in our DFT code, with a search for lower electronic states (203 atoms): 151 s on 32 vCPUs (AMD EPYC).", "optB88-vdW single point on a slab in our DFT code, with a search for lower electronic states (203 atoms): 49 s on 32 vCPUs (AMD EPYC).", "RPBE single point on a slab in our DFT code, with a search for lower electronic states (203 atoms): 39 s on 32 vCPUs (AMD EPYC).", "rev-vdW-DF2 force constants of an adsorbate by finite differences in our DFT code, 5 runs (203 atoms): 1,036 to 2,520 s each on 16 vCPUs (AMD EPYC, Intel Xeon)."]}